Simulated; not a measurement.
{"formula": "C8H18N2O9", "space_group": "P2/c", "property": "spin–orbit splittings at the band edges", "method": {"name": "r²SCAN with spin–orbit coupling", "program": "dft", "known_error": "In our tests on 11 semiconductors with no atom heavier than tellurium, r²SCAN's split-off energies were typically 5% under the measured ones (in Carrier and Wei, arXiv:cond-mat/0403409), while its gaps are usually too narrow, and its spin splittings have had only one test against measurement (Sakano et al., arXiv:1205.3005)."}, "notes": ["The bands, and so the gap, were made self-consistent with spin–orbit coupling, with no atom moved.", "The crystal has an inversion, which with time reversal keeps every level twofold, so no band's spins are split.", "Coordinates of k are in the reciprocal axes of the conventional cell.", "The remaining notes are on the crystal's structure and ground state.", "In a crystal of molecules, the gap in r²SCAN+rVV10 was typically 35 to 45% narrower than by G₀W₀ in our tests."], "values": {"r²SCAN_gap_without_the_coupling_eV": 5.37, "r²SCAN_gap_with_the_coupling_eV": 5.37, "valence_top_at": "near k = (0, 0.17, 0)", "conduction_bottom_at": "Γ", "valence_spin_splitting_meV": 0, "valence_spin_splitting_coefficient_α_eV_Å": 0, "conduction_spin_splitting_meV": 0, "conduction_spin_splitting_coefficient_α_eV_Å": 0}, "structure": {"cell": {"a": 7.764, "b": 8.768, "c": 10.286, "beta": 121.2}, "sites": [["C", "4g", 0.2038, 0.0479, 0.1818], ["C", "4g", 0.2413, 0.2033, 0.1371], ["C", "4g", 0.2564, 0.0916, 0.6204], ["C", "4g", 0.4666, 0.4583, 0.5477], ["H", "4g", 0.0732, 0.292, 0.718], ["H", "4g", 0.0464, 0.0414, 0.1509], ["H", "4g", 0.1608, 0.485, 0.906], ["H", "4g", 0.2088, 0.3553, 0.5176], ["H", "4g", 0.2243, 0.3545, 0.3606], ["H", "4g", 0.2907, 0.0419, 0.3061], ["H", "4g", 0.3587, 0.0916, 0.0457], ["H", "4g", 0.4496, 0.3526, 0.906], ["H", "4g", 0.5143, 0.4696, 0.3597], ["O", "2e", 0, 0.6416, 0.25], ["O", "4g", 0.1878, 0.3207, 0.1707], ["O", "4g", 0.2029, 0.2193, 0.6413], ["O", "4g", 0.3365, 0.2063, 0.0628], ["O", "4g", 0.3493, 0.072, 0.5502], ["N", "4g", 0.2505, 0.419, 0.453]], "relaxed_in": "r²SCAN+rVV10", "starting_structure": "a measured one from the Crystallography Open Database"}, "ground_state": {"method": "r²SCAN+rVV10", "program": "dft", "energy_above_hull_meV_per_atom": 99, "magnetic_order": "none"}, "notes_on_the_results": {"notes": ["Without the coupling, neither edge is a threefold level that lies clear of the other bands, so no split-off energy is given.", "The remaining notes are on the crystal's structure and ground state.", "Its volume ends 7% smaller than in the measured structure from which it began. The calculation leaves out thermal and zero-point expansion."]}, "run_times": {"this_property": ["r²SCAN single point, 2 runs (74 atoms): 8 s (16 k-points) and 18 s (72 k-points) on 16 vCPUs (Intel Xeon).", "r²SCAN single point with band energies, 3 runs (74 atoms, 16 k-points): from 13 s (bands at 9 k-points) to 25 s (bands at 69 k-points) on 16 vCPUs (Intel Xeon), summing to 57 s.", "r²SCAN+SOC single point with band energies (74 atoms, 16 k-points, with a search for the band edges over many further k-points): 79 s on 16 vCPUs (Intel Xeon).", "Together these used 43 vCPU-minutes."]}}